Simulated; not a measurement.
{"formula": "B2SO6", "space_group": "Ibam", "property": "electric field gradients and quadrupole couplings", "method": {"name": "r²SCAN", "program": "dft", "known_error": "In our tests on 74 crystals, 83 quadrupole couplings of various elements lay typically 10% from the measured ones, and within 25% four times in five, though small ones can be far off."}, "notes": ["The gradients are for atoms at rest. Vzz is the tensor's principal value of largest size. A coupling is the size of eQVzz/h, for the isotope's tabulated quadrupole moment Q (Stone, IAEA, INDC(NDS)-0833, 2021). A site's number counts its element's sites in the structure's order.", "The remaining notes are on the crystal's structure and ground state.", "The gap in r²SCAN is typically 20 to 30% too narrow, by our tests."], "values": {"sites": {"B": {"Vzz_1e21_V_per_m2": -1.79, "asymmetry": 0.47, "Vzz_axis": "at 34° to its shortest bond (to O)", "isotope": "11B", "quadrupole_coupling_size_MHz": 1.76, "highest_NQR_line_MHz": 0.91}, "S": {"Vzz_1e21_V_per_m2": 3.11, "asymmetry": 0.28, "isotope": "33S", "quadrupole_coupling_size_MHz": 5.22, "highest_NQR_line_MHz": 2.64}, "O1": {"Vzz_1e21_V_per_m2": 11.6, "asymmetry": 0.19, "isotope": "17O", "quadrupole_coupling_size_MHz": 7.21, "highest_NQR_line_MHz": 2.15}, "O2": {"Vzz_1e21_V_per_m2": 15.6, "asymmetry": 0.29, "isotope": "17O", "quadrupole_coupling_size_MHz": 9.65, "highest_NQR_line_MHz": 2.85}}}, "structure": {"cell": {"a": 4.415, "b": 9.622, "c": 8.169}, "sites": [["B", "8j", 0.1111, 0.1844, 0], ["S", "4a", 0, 0, 0.25], ["O", "8j", 0.1998, 0.7979, 0], ["O", "16k", 0.2054, 0.0861, 0.1488]], "relaxed_in": "r²SCAN", "starting_structure": "a calculated one from the Alexandria database"}, "ground_state": {"method": "r²SCAN", "program": "dft", "energy_above_hull_meV_per_atom": 34, "magnetic_order": "none"}, "notes_on_the_results": {"notes": ["By Löwdin's projections, B's p orbital along the axis of Vzz holds 0.61 electrons, and the two across it 0.55 each on average. These counts move charge from anions to cations, so they compare only between sites with like neighbours, and to about 0.03 electron. In our tests an imbalance of under 0.2 electron followed the gradient poorly."]}, "run_times": {"this_property": ["r²SCAN single point with electric field gradients (18 atoms, 288 k-points): 8 s on 4 vCPUs (AMD EPYC).", "r²SCAN single point (18 atoms, 288 k-points): 15 s on 4 vCPUs (AMD EPYC).", "Together these used 92 vCPU-seconds."]}}